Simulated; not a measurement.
{"subject": "Diffusion of one P adatom on Ni(111)", "series": ["Adatoms on Ni(111), in which the adatom changes", "P adatoms on metals' close-packed faces, in which the substrate's metal changes"], "substrate": "The cell has Ni₆₄ and one adatom, in 10.05 × 10.05 Å at 60°, and is 22.0 Å high. It was cut from the fcc crystal (a = 3.554 Å in RPBE), with close-packed rows along x, and its lowest 32 atoms are held. In RPBE the slab's moments of over 0.3 μB are all parallel. The clean slab was relaxed in each semilocal method, also from one random shake, which found nothing lower by over 0.02 eV. No other reconstruction was tried, whatever the real face does.", "method": {"RPBE": "Plane-wave PAW in the DFT code, with a cutoff of 420 eV (the middle of a smooth one), 3 × 3 k-points centred on Γ, Gaussian smearing of 0.15 eV extrapolated to zero, and a dipole correction. Spin is collinear, with a free moment. Each site and saddle is converged to 0.03 eV/Å on DFT's own forces, and each saddle's DFT curvature along its path is negative or nearly zero, unless a doubt says otherwise. Forces had an SCF tolerance of 1e-6 eV an atom, which is looser than the default. Each energy had the default, and the program's search for lower electronic states. In a magnetic slab that search keeps the order of the slab's moments.", "r²SCAN+rVV10": "Converged in the same way at its own lattice constant (-2.5%), with a cutoff of 510 eV. Its points began at RPBE's, and it had no search of its own for other sites or paths.", "search": "The learned potential PET-OMat-S v1.0.0, corrected to this case's 11 RPBE points, proposed the structures. From 6 unlike places it found 2 sites and traced 1 path between sites. Exchange with the surface's atoms isn't covered. Every energy here is DFT's, but which sites a saddle joins, and the stability of each point in other directions, rest on that corrected potential.", "left_out": "The energies have no zero-point or thermal part, and no spin–orbit coupling. The cell is neutral, and the surface has no defects but those named."}, "known_errors": ["Against 87 measured barriers on flat faces, mostly of metals, r²SCAN+rVV10's median error is 26% (0.08 eV), more often too high than too low, which misses our mark of 20%. Between cases that share an adatom or a substrate and differ by over 0.1 eV, it has the right order in 169 of 186 pairs, with a mean error of 47% of the mean difference. The measurements have errors too, and those of different laboratories sometimes differ severalfold. On the 67 that all three have, the median errors are 25% in r²SCAN+rVV10, 26% in PBEsol and 19% in RPBE.", "Against 26 measured adsorption energies of metal atoms, nearly all on metals, r²SCAN+rVV10's median error is 26% (0.53 eV; always guessing the measured median gives 15%), and it binds too strongly in 21. That misses our mark of 10%.", "A harder search from other starts, begun on another potential, was made for 24 random cases of this sort. It changed none of 31 barriers by over 0.03 eV, and 2 more had a value in only one of the searches. Rearranged structures are only met by chance, and it met one over 0.1 eV below the usual search's lowest in 1 of those cases. In one its lowest site was 1.6 eV (20%) higher.", "In 15 random cases on flat metals, two more layers with a finer k-mesh and more vacuum changed barriers by a mean of 0.01 eV (2% of their mean size) and at most 0.03 eV, and adsorption energies by a mean of 0.04 eV (1% or less of their mean size) and at most 0.14 eV. In 1 case the larger cell gave no barrier. In one more the two cells' lowest sites were unlike structures, 2.8 eV apart.", "In 11 random cases on flat metals, a wider cell changed barriers by a mean of 0.01 eV (3% of their mean size) and at most 0.07 eV, and adsorption energies by a mean of 0.04 eV (1% of their mean size) and at most 0.11 eV. In one more the two cells' lowest sites were unlike structures, 1.1 eV apart."], "meanings": "An adsorption energy is from the clean slab and the free atom, and is negative where the atom binds. A barrier for hopping is the highest saddle on the lowest route that was found from the adatom's lowest site to a copy of it, less that site's energy. A structure counts as rearranged, and not as a site, if an atom of the slab has left its place, or if the adatom lies over 2 Å below where it would touch the slab from above (by covalent radii).", "energies_eV": {"barrier for hopping, in the easiest direction": {"RPBE": 0.157, "r²SCAN+rVV10": 0.194}, "adsorption energy": {"RPBE": -4.489, "r²SCAN+rVV10": -5.101}}, "rates_per_second": {"about": "At 25, 100, 250 and 400 °C, for crossing one copy of that saddle from the site that its barrier counts from, by transition-state theory with no tunnelling or recrossing. Every method takes RPBE's prefactors, which treat the adatom alone, on a held slab, as a quantum harmonic oscillator. The prefactors haven't been checked against measurements, and an error of 0.1 eV in a barrier changes a rate 49-fold at 25 °C and 5.6-fold at 400 °C.", "hopping, in the easiest direction": {"prefactor": "4.8e12, 4.7e12, 4.7e12, 4.7e12 (from vibrations of 6.2, 6.2 and 10.6 THz at the site, and 8.4 and 10.3 THz across the saddle)", "note": "The barrier is under 3 kT from 400 °C in RPBE. The motion is then no longer by separate hops, and the rate is only a scale.", "RPBE": "1.1e10, 3.6e10, 1.4e11, 3.1e11", "r²SCAN+rVV10": "2.5e9, 1.1e10, 6.4e10, 1.7e11"}}, "routes_in_RPBE": {"barrier for hopping, in the easiest direction": "Routes of this height span the whole plane. On the corrected potential one of them has 2 moves, of 1.5 and 1.5 Å, and advances by (2.5, 0.0) Å."}, "sites_and_saddles_in_RPBE": {"lowest site": {"place": "an fcc hollow (above no atom of the second layer)", "nearest_neighbours_A": "3 Ni at 2.15", "height_over_the_clean_slab's_outermost_atom_A": 1.62, "most_displaced_atom_of_the_slab": "Ni, by 0.08 Å", "adatom's_Bader_charge_e": -0.12, "adatom's_Hirshfeld_moment_muB_along_the_top_layer's": -0.01, "change_in_the_work_function_eV": 0.1, "atoms_around_the_adatom_A": "P 0.00 0.00 0.00; Ni 1.29 -0.75 -1.55; Ni -1.29 -0.75 -1.55; Ni 0.00 1.49 -1.55; Ni 2.53 1.46 -1.60; Ni 0.00 -2.93 -1.60; Ni -2.53 1.46 -1.60; Ni 0.00 -1.44 -3.63; Ni 1.25 0.72 -3.63; Ni -1.25 0.72 -3.63; Ni 3.78 -0.73 -1.63; Ni 2.52 -2.91 -1.63; Ni 1.26 3.64 -1.63; Ni -2.52 -2.91 -1.63; Ni -3.78 -0.73 -1.63; Ni -1.26 3.64 -1.63"}, "saddle of the hop": {"energy_over_the_lowest_site_eV": 0.157, "place": "a bridge", "nearest_neighbours_A": "2 Ni at 2.11, 1 Ni at 2.48, 1 Ni at 2.50", "height_over_the_clean_slab's_outermost_atom_A": 1.54, "most_displaced_atom_of_the_slab": "Ni, by 0.20 Å", "adatom's_Bader_charge_e": -0.16, "adatom's_Hirshfeld_moment_muB_along_the_top_layer's": -0.02, "change_in_the_work_function_eV": 0.09, "adatom's_rough_share_of_the_motion_along_the_path": 0.95, "atoms_around_the_adatom_A": "P 0.00 0.00 0.00; Ni 1.41 0.00 -1.56; Ni -1.41 0.00 -1.56; Ni 0.00 2.06 -1.39; Ni 0.00 -2.08 -1.38; Ni 0.00 -0.73 -3.57; Ni 2.55 2.20 -1.54; Ni -2.55 2.20 -1.54; Ni -2.55 -2.20 -1.55; Ni 2.55 -2.20 -1.55; Ni 1.25 1.44 -3.56; Ni -1.25 1.44 -3.56; Ni 3.81 -0.02 -1.55; Ni -3.81 -0.02 -1.55"}, "other site 1": {"energy_over_the_lowest_site_eV": 0.013, "place": "an hcp hollow (above an atom of the second layer)", "nearest_neighbours_A": "3 Ni at 2.15", "height_over_the_clean_slab's_outermost_atom_A": 1.6, "most_displaced_atom_of_the_slab": "Ni, by 0.09 Å", "adatom's_Bader_charge_e": -0.12, "adatom's_Hirshfeld_moment_muB_along_the_top_layer's": -0.02, "change_in_the_work_function_eV": 0.09, "atoms_around_the_adatom_A": "P 0.00 0.00 0.00; Ni 0.00 -1.51 -1.54; Ni 1.31 0.75 -1.54; Ni -1.31 0.75 -1.54; Ni -2.53 -1.46 -1.60; Ni 0.00 2.92 -1.60; Ni 2.53 -1.46 -1.60; Ni 0.00 0.00 -3.63; Ni 1.26 -3.64 -1.60; Ni -1.26 -3.64 -1.60; Ni -3.78 0.73 -1.60; Ni 2.52 2.91 -1.60; Ni -2.52 2.91 -1.60; Ni 3.78 0.73 -1.60"}}, "clean_surface": {"work_function_eV": {"RPBE": 4.86, "r²SCAN+rVV10": 4.98}, "top_layer's_d_band_centre_from_the_Fermi_level_eV": {"RPBE": {"Ni": -1.41}}, "largest_Hirshfeld_moment_of_an_atom_muB": {"RPBE": 0.71, "r²SCAN+rVV10": 0.84}}, "free_atom": {"moment_muB": {"RPBE": 3.0, "r²SCAN+rVV10": 3.0}}, "run_times": ["r²SCAN+rVV10 relaxation of a bulk metal in the DFT code (1 atoms): 9 s on 8 vCPUs (AMD EPYC).", "r²SCAN+rVV10 relaxation of a clean slab (64 atoms): 390 s on 16 vCPUs (AMD EPYC).", "RPBE relaxation of a bulk metal in the DFT code (1 atoms): 8 s on 8 vCPUs (AMD EPYC).", "RPBE relaxation of a clean slab, 2 runs (64 atoms): 31 to 157 s each on 16 vCPUs (AMD EPYC).", "search for sites and paths on the learned potential PET-OMat-S v1.0.0 (65 atoms): 37 s on 8 vCPUs (Intel Xeon).", "RPBE single points that steer the search in the DFT code, 2 runs (65 atoms): 122 to 490 s each on 16 vCPUs (AMD EPYC, Intel Xeon).", "search for sites and paths on the learned potential PET-OMat-S v1.0.0, corrected to the DFT points so far, 2 runs (65 atoms): 100 to 116 s each on 8 vCPUs (AMD EPYC).", "RPBE points that settle a minimum, and its search for lower states, in the DFT code, 2 runs (65 atoms): 176 to 237 s each on 16 vCPUs (AMD EPYC, Intel Xeon).", "RPBE points that settle a saddle, and its search for lower states, in the DFT code (65 atoms): 287 s on 16 vCPUs (AMD EPYC).", "RPBE single point of a clean slab, with the search for lower states, in the DFT code (64 atoms): 146 s on 16 vCPUs (AMD EPYC).", "RPBE states of a free atom in the DFT code (1 atoms): 13 s on 8 vCPUs (AMD EPYC).", "RPBE single points for the adatom's vibrations in the DFT code, 2 runs (65 atoms): 290 to 359 s each on 16 vCPUs (AMD EPYC, Intel Xeon).", "r²SCAN+rVV10 single point of a clean slab, with the search for lower states, in the DFT code (64 atoms): 299 s on 16 vCPUs (AMD EPYC).", "r²SCAN+rVV10 states of a free atom in the DFT code (1 atoms): 63 s on 8 vCPUs (AMD EPYC).", "r²SCAN+rVV10 points that settle a minimum, and its search for lower states, in the DFT code, 2 runs (65 atoms): 785 to 1,028 s each on 16 vCPUs (AMD EPYC, Intel Xeon).", "r²SCAN+rVV10 points that settle a saddle, and its search for lower states, in the DFT code (65 atoms): 2,772 s on 16 vCPUs (Intel Xeon)."]}